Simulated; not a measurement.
{"molecule": "TiCl(OH)", "what": "The cross section and rate for the ionisation of chloro(hydroxo)titanium by electrons, with its polarisability, in the gas", "formula": "HClOTi", "ligands": {"OH": "hydroxo"}, "about": "Each species is calculated as one molecule in vacuum, in its lowest form found. Molecules are chosen to fill series, and some have never been made.", "series": ["The ions of MCl(OH), in the gas", "The ions of Ti(OH)X, in the gas", "The ions of TiClX, in the gas", "The ions of TiClₙ(OH), in the gas", "The ions of TiCl₂₋ₙ(OH)ₙ, in the gas", "The ions of TiCl(OH)ₙ, in the gas"], "method": {"structure": "The lowest form found of the neutral, a triplet, from starts that the learned potential OrbMol-v2 proposed. It was relaxed in ωB97X-D3(BJ), in PySCF.", "cross_section": "The binary-encounter-Bethe (BEB) model of Kim and Rudd (Phys. Rev. A 50, 3954), a formula with no fitted constant, on the binding and kinetic energies of Hartree–Fock orbitals from PySCF 2.15.1. Those are in def2-TZVP. The level with the largest share (99%) of the orbital that ωB97X-D3(BJ)'s ion lacks is moved to ωB97M-V's vertical ionisation energy, as is any that lies above that, and the others keep Hartree–Fock's energies, which are often too deep. The rates depend strongly on those levels, so they're rougher than the peak. It's the total over all the ions that a collision gives, but leaves out excitation followed by autoionisation. Orbitals of like energies are listed together. Atoms beyond Ne have that basis uncontracted, and SBKJC core potentials, after Huo and Kim (Chem. Phys. Lett. 319, 576). Ionisation from those cores is left out.", "on_G₀W₀'s_levels": "The same sum, on ωB97X-D3(BJ)'s orbitals in that basis, with their binding energies from PySCF's G₀W₀ (density-fitted, by analytic continuation), and with no level moved. Each estimates a band of the photoelectron spectrum, without spin–orbit coupling, though beyond about 20 eV a real band often breaks up into satellites. Levels that DFT puts deeper than 40 eV only keep DFT's energies, and are marked so. A level's make-up is Löwdin's, in the free atoms' orbitals. Each spin has levels of its own, which only roughly stand for the ion's multiplets.", "dipole_and_polarisability": "ωB97M-V without its VV10 term, in PySCF, with all electrons in x2c-TZVPPall and diffuse functions. The polarisability is the electronic part alone, from the dipole in small static fields."}, "checks_against_measurements": ["On 1 measured peak cross section of a transition metal's compound, BEB on Hartree–Fock's levels is off by 0.30 Å² (2.0%), but that is too few to judge. BEB on G₀W₀'s levels is off by 9.7%.", "The rates, and the cross sections away from the peak, aren't checked.", "On 23 measured first photoelectron bands of transition metals' compounds (mostly closed shells), G₀W₀ is off by a mean of 0.25 eV (2.6%) and at most 0.7 eV, which passes the limit of 5% that was set beforehand. Their deeper levels aren't checked.", "On 16 measured polarisabilities (of hydrides, halides, three metallocenes and OsO4), ωB97M-V is off by a mean of 0.31 Å³ (3.6%), which passes the limit of 6% that was set beforehand, as do its trends. It had no case like this one, so this counts as unchecked."], "vertical_ionisation_energy_eV": {"ωB97M-V": 7.67, "PBE0-D3(BJ)": 7.69, "r²SCAN-D4": 7.64, "B2GP-PLYP-D3(BJ)": 7.68, "CCSD(T)": 7.71}, "Hartree–Fock_orbitals_[binding_eV,kinetic_eV,electrons]": [[8.9, 57.8, 1, "moved to the ionisation energy"], [11.9, 22.5, 3], [11.9, 25.2, 1], [12.5, 102.6, 1], [12.8, 26.5, 1], [12.9, 30.0, 1], [13.3, 55.6, 2], [13.6, 57.2, 2], [18.4, 56.5, 2], [28.1, 15.6, 2], [34.8, 75.0, 2], [48.0, 65.0, 3], [51.7, 65.2, 3], [78.4, 36.9, 1], [81.5, 37.0, 1], [558.7, 794.4, 2]], "BEB_cross_section_Å²": {"8 eV": 0.0255, "10 eV": 0.194, "12 eV": 0.365, "15 eV": 1.53, "20 eV": 3.54, "30 eV": 6.09, "50 eV": 8.12, "70 eV": 8.61, "100 eV": 8.46, "200 eV": 6.87, "500 eV": 4.13, "1000 eV": 2.53}, "its_peak": {"eV": 76, "Å²": 8.63}, "BEB_rate_coefficient_for_Maxwellian_electrons_m³_per_s": {"kT = 2 eV": {"value": 3.1e-16, "with_the_methods'_highest_and_lowest_ionisation_energies": [3e-16, 3.1e-16]}, "kT = 3 eV": {"value": 2.1e-15, "with_the_methods'_highest_and_lowest_ionisation_energies": [2.1e-15, 2.2e-15]}, "kT = 5 eV": {"value": 1.3e-14, "with_the_methods'_highest_and_lowest_ionisation_energies": [1.3e-14, 1.3e-14]}, "kT = 10 eV": {"value": 6.3e-14, "with_the_methods'_highest_and_lowest_ionisation_energies": [6.3e-14, 6.3e-14]}}, "on_G₀W₀'s_levels": {"G₀W₀_levels_[binding_eV,kinetic_eV,electrons,make-up]": [[7.6, 59.1, 1, "53% Ti 3d, 41% Ti 4s"], [9.0, 104.5, 1, "94% Ti 3d"], [11.4, 24.5, 4, "90% Cl 3p"], [12.1, 29.1, 2, "87% Cl 3p"], [12.3, 57.0, 4, "84% O 2p"], [17.1, 58.8, 2, "68% O 2p"], [23.7, 15.8, 2, "92% Cl 3s"], [30.3, 75.7, 2, "74% O 2s"], [43.0, 64.5, 3, "99% Ti 3p", "DFT's"], [44.7, 64.9, 3, "99% Ti 3p", "DFT's"], [68.2, 36.6, 1, "99% Ti 3s", "DFT's"], [69.8, 36.8, 1, "99% Ti 3s", "DFT's"], [522.8, 793.8, 2, "100% O 1s", "DFT's"]], "BEB_cross_section_Å²": {"8 eV": 0.0295, "10 eV": 0.231, "12 eV": 0.598, "15 eV": 2.13, "20 eV": 4.35, "30 eV": 7.14, "50 eV": 9.31, "70 eV": 9.8, "100 eV": 9.58, "200 eV": 7.72, "500 eV": 4.61, "1000 eV": 2.82}, "its_peak": {"eV": 74, "Å²": 9.81}, "BEB_rate_coefficient_for_Maxwellian_electrons_m³_per_s": {"kT = 2 eV": 4.1e-16, "kT = 3 eV": 2.8e-15, "kT = 5 eV": 1.6e-14, "kT = 10 eV": 7.5e-14}, "agreement": "Its first level, at 7.62 eV, is 1% below ωB97M-V's vertical ionisation energy. Its peak is 14% above that on Hartree–Fock's levels, and its rate at kT = 3 eV is 32% above theirs."}, "in_ωB97M-V": {"dipole_moment_D": 3.08, "mean_polarisability_Å³": 8.94}, "atoms_in_ωB97X-D3(BJ)_Å": "Ti 0.000 0.000 0.000; Cl 1.821 -1.017 -0.888; O -1.443 0.636 0.896; H -2.188 0.903 1.428", "run_times": ["ωB97X-D3(BJ) relaxations of a neutral species, with its vibrations, and its single points in four functionals and with spin–orbit coupling, and its ions at that structure, its Hartree–Fock orbitals and its dipole in small fields, in PySCF (4 atoms): 502 s on 4 vCPUs (AMD EPYC).", "ωB97X-D3(BJ) single points of a neutral and its cation, with the neutral's Hartree–Fock orbitals and G0W0 levels, in PySCF (4 atoms): 44 s on 4 vCPUs (Intel Xeon)."]}